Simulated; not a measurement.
{"formula": "CaCu4Ge", "space_group": "F-43m", "property": "orbital make-up of the electronic states", "method": {"name": "r²SCAN, with Löwdin's projections of the states", "program": "our DFT code", "known_error": "In our tests on 61 crystals, our DFT code and VASP agreed within 0.05 eV on a centre and 1 point on a share nine times in ten, but another choice of orbitals often changes a share by 10 to 60% of itself, and typically moves a centre by 0.1 eV, or by 0.3 for an early metal's d and 0.7 for a metal's p."}, "notes": ["Our DFT code projects the states on free atoms' orbitals, made orthogonal by Löwdin's method, and our own script averages over energy, so counts and shares are approximate.", "A shell's centre is the mean energy of the middle 80% of its filled states, over all its element's atoms, and its marks are the means around their 10% and 90% points. Its count includes its share of the bonds, so a formally empty shell has one too.", "Energies are from the valence-band top, and states are counted down to −12 eV, or −17 for Ge 4s and Ge 4p. A shell may have gaps between its marks, so its centre is a mean and needn't be a level. Weight in a distant band can pull a mark far out, and the centre too.", "The shares of the highest filled and the lowest empty state are means over any states that are degenerate with them. Those within 0.3 eV can differ, since a flatter band nearby can outweigh that state.", "The empty d shell of Ca is projected on for the shares, and not for the counts.", "The d shell of Ca is wide enough to take in part of the neighbours' states, so its weight in the filled states can be too high.", "The remaining notes are on the crystal's structure and ground state.", "In an intermetallic compound, boride, carbide or silicide of a transition metal, the gap in r²SCAN can be too wide as well as too narrow."], "caution": "Some of these results are doubtful; see the notes after them.", "values": {"filled_shells": {"Cu 3d": {"electrons_per_atom": 9.8, "centre_eV": -2.96, "lower_mark_eV": -4.1, "upper_mark_eV": -1.9}, "Ge 4s": {"electrons_per_atom": 1.7, "centre_eV": -8.35, "lower_mark_eV": -9.7, "upper_mark_eV": -2.7}, "Ge 4p": {"electrons_per_atom": 3.6, "centre_eV": -2.79, "lower_mark_eV": -5.7, "upper_mark_eV": -0.5}}, "shares_within_0.3_eV_of_the_valence_band_top_percent": {"Ge 4p": 44, "Cu 3d": 26, "Ca 3d": 15, "the rest": 15}, "shares_within_0.3_eV_of_the_conduction_band_bottom_percent": {"Ge 4p": 12, "Ge 4s": 12, "Cu 3d": 10, "Ca 3d": 9, "the rest": 57}, "shares_of_the_highest_filled_state_percent": {"Ge 4p": 49, "Cu 3d": 22, "Ca 3d": 20, "the rest": 8}, "shares_of_the_lowest_empty_state_percent": {"Ge 4p": 15, "Cu 3d": 15, "Ca 3d": 8, "the rest": 62}}, "structure": {"cell": {"a": 7.059}, "sites": [["Ca", "4a", 0, 0, 0], ["Cu", "16e", 0.6248, 0.6248, 0.6248], ["Ge", "4c", 0.25, 0.25, 0.25]], "relaxed_in": "r²SCAN", "starting_structure": "a calculated one from the Alexandria database"}, "ground_state": {"method": "r²SCAN", "program": "our DFT code", "energy_above_hull_meV_per_atom": 135, "magnetic_order": "none"}, "notes_on_the_results": {"notes": ["The rest of the states lies in shells that aren't named, such as most elements' outer s, or in no orbital, as between the atoms. At the conduction-band bottom it is so large that the named shells are a poor description. Most metals' empty p shells aren't projected on, so their neighbours' counts and shares take in part of that weight."]}, "run_times": {"this_property": ["Our DFT code, r²SCAN single point with density of states, 2 runs (6 atoms, 7×7×7 k-mesh, 14×14×14 k-mesh for the density of states): 35 to 36 s each on 4 vCPUs (Intel Xeon).", "Of these, the runs added for the analysis of the shells (methods run: r²SCAN) used 2.3 vCPU-minutes.", "Of these, the runs added for the analysis of the band edges (methods run: r²SCAN) used 2.4 vCPU-minutes.", "A calculation may also rest on runs that weren't added for it."]}}